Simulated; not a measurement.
{"formula": "Rh2FeSn", "space_group": "I4/mmm", "property": "relaxed structure and ground state", "method": {"name": "revPBE+D3", "program": "dft", "in_general": "The crystal is relaxed with density functional theory in a plane-wave PAW code, using revPBE+D3, with spin. That is revPBE, a GGA functional, with the D3(BJ) correction for dispersion forces. DFT starts from a learned potential's guess (PET-MAD or PET-OMat) where that lies near the starting structure, and from the starting structure too where the guess goes far. A few collinear magnetic orders are tried wherever a moment survives, and the relaxation keeps the starting symmetry unless such an order lowers it. All this is at 0 K, for perfectly ordered crystals, without zero-point energy, spin–orbit coupling or a Hubbard U."}, "values": {"volume_Å3_per_atom": 14.59, "density_g_per_cm3": 10.82, "formation_energy_eV_per_atom": -0.338, "band_gap_eV": 0.0, "magnetic_order": "ferromagnetic", "net_spin_moment_μB_per_formula_unit": 3.87, "largest_atomic_spin_moment_μB": 3.12}, "structure": {"cell": {"a": 4.085, "c": 6.997}, "sites": [["Rh", "4d", 0, 0.5, 0.25], ["Fe", "2a", 0, 0, 0], ["Sn", "2b", 0, 0, 0.5]], "relaxed_in": "revPBE+D3", "starting_structure": "a calculated one from the Materials Project", "before_relaxation": {"space_group": "I4/mmm", "cell": {"a": 4.131, "c": 7.022}, "sites": [["Rh", "4d", 0, 0.5, 0.25], ["Fe", "2a", 0, 0, 0], ["Sn", "2b", 0, 0, 0.5]]}}, "notes_on_the_results": {"notes": ["Relaxed Rh₂FeSn: space group I4/mmm, 4 atoms in the primitive cell, 14.59 Å³ per atom, 10.82 g/cm³", "Neighbours: Rh has 4 Fe at 2.69 Å, 4 Sn at 2.69 Å and 4 Rh at 2.89 Å [cuboctahedron]. Fe has 8 Rh at 2.69 Å and 4 Sn at 2.89 Å [cuboctahedron]. Sn has 8 Rh at 2.69 Å and 4 Fe at 2.89 Å [cuboctahedron].", "Formation energy: −0.338 eV per atom, from fcc Rh (space group Fm-3m), ferromagnetic bcc Fe (space group Im-3m) and white Sn (space group I4_1/amd; revPBE+D3 puts this form 96 meV per atom lower than grey Sn).", "Magnetism: ferromagnetic, with a net moment of 3.87 μB per formula unit (μ₀M = 0.774 T). The moments within atomic spheres, whose radii are about 0.4 of each atom's shortest bond and so grow with it, are Rh 0.39, Fe 3.12 μB.", "This is the lowest state found from ten collinear starts. On the structure relaxed from parallel spins, rougher runs with fewer k-points give the states these energies in meV per Fe, by the share of Fe–Fe pairs that are opposed: parallel, 0; none at 4.08 Å, half at 4.54 Å and all at 7.00 Å, +52; half at 4.08 Å, 1/4 at 4.54 Å and none at 7.00 Å, +52; all at 4.08 Å, half at 4.54 Å and all at 7.00 Å, +64. With each relaxed and with the full k-points, the best other state of short period (all at 4.08 Å, half at 4.54 Å and none at 7.00 Å) lies 84 meV per Fe higher. An order that turns over less often, as with two layers up and two down, or unevenly, as with one spin in four, lies closer to parallel spins, at +52 meV per Fe in the rougher runs, but isn't counted as the best other state. At least one more order whose period is longer than the shortest in its direction lies closer too, and isn't counted either. The list leaves out further states, from +85 up.", "Band gap (revPBE+D3): none, so it is a metal. The density of states at the Fermi level, averaged over about 0.1 eV, is 0.59 per eV per atom. Its spin polarisation is 50%, in favour of the minority spin."]}, "run_times": {"this_calculation": ["revPBE+D3 single point, 13 runs: from 5 s (4 atoms, 144 k-points, spin-polarised) to 43 s (16 atoms, 144 k-points, spin-polarised, light settings) on 4 vCPUs, summing to 3.4 min.", "revPBE+D3 relaxation (4 atoms, 600 k-points, spin-polarised, 5 steps): 11 s on 4 vCPUs (AMD EPYC).", "revPBE+D3 relaxation, 3 runs (spin-polarised): from 9 s (4 atoms, 3,888 k-points, 4 steps) to 11 s (8 atoms, 810 k-points, 4 steps) on 16 vCPUs (AMD EPYC), summing to 31 s.", "revPBE+D3 single point (4 atoms, 600 k-points, spin-polarised, light settings): 5 s on 4 vCPUs (AMD EPYC).", "revPBE+D3 single point with band energies (4 atoms, 3,888 k-points, bands at 301 k-points, spin-polarised): 21 s on 4 vCPUs (AMD EPYC).", "s-dftd3, D3 dispersion energies at several volumes (4 atoms): 1 s on 4 vCPUs (Intel Xeon).", "Together these used 24 vCPU-minutes."]}}